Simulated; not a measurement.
{"material": "amorphous Be₀.₆Sr₀.₄O₁ on monolayer MoTe₂", "family": "amorphous insulators on monolayer channels", "design": {"channel": "MoTe2", "host": "Be", "guest": "Sr", "share": 0.4, "nitrogen": 0}, "what": "one periodic stack of amorphous Be₀.₆Sr₀.₄O₁ and monolayer MoTe₂, with two interfaces", "formula": "Be51Mo12Sr34H8O89Te24", "method": "A stack is periodic, with one perfect trigonal prismatic sheet of 12 formula units between the two faces of a film of the insulator. The film was melted and quenched alone by the learned potential PET-MAD, with every mass set to 25 u, and four hydrogens on each face, which extra anions balance (two H₂O in an oxide). Restraints kept it within 21 Å, the anions apart, and each hydrogen on an anion near its face. That potential, with D3's dispersion, laid the sheet on the film and set the stack's height. Then r²SCAN+rVV10 relaxed its atoms for up to about eight steps at Γ, and r²SCAN at one other k-point lined up the sheet and the film's middle by the potentials at their atoms. The insulator's edges are medians over 6 cells of the glass alone, which PET-MAD quenched and r²SCAN relaxed. They are from PBE0 with 1/ε∞ of exact exchange, in one snapshot of PET-MAD's zero-point and 300 K vibrations. The sheet is cut from the 2H crystal, as r²SCAN+rVV10 relaxes that. Its edges are the free sheet's in HSE06, each moved as spin–orbit coupling moves r²SCAN's. The code is our DFT code, but for the crystal, the spin–orbit shifts and the glass's ε∞, which are VASP's.", "check_against_measurements": {"summary": "This method failed its check, against 20 barriers for holes by photoemission on MoS₂ and WS₂ of one or more layers. A change of insulator was 1.31 eV off (root mean square), where 0.5 was allowed and predicting no change gives 1.28. The values were 1.0 eV off, and the worst, one each of TiO₂ and ZnO, 2.5 eV. Three changes of channel on silica were 0.95 eV off, against 0.57. Six conduction edges by internal photoemission were from 0.4 eV too low to 1.4 eV too high. These figures are from before hydrogen was tethered to the anions in the melt. The channel's gap, which the barrier for electrons subtracts, is unchecked, as are the density, the permittivity and the bonds.", "properties": {}}, "caveats": ["The barriers rest on the dipoles of the film's faces, which the potential and the assumed amount of hydrogen set, and the standard errors leave that out. The potential feels no long-range field, and nothing keeps a film unpolarised. So a stack's barriers are for the film's middle, between faces whose own can differ by 2 eV. An insulator that is grown on a sheet may meet it quite differently, and its screening of the sheet's gap isn't included.", "A stack has a gap if r²SCAN gives it over 0.3 eV at its one k-point. The others are averaged in, and the mean is unsound if they are the majority.", "By our own rule, a cell is partly crystallised if its cations' strongest Bragg peak is over half a perfect crystal's. Glassy ones have 0.15 to 0.4 of it, and some lie between.", "The hybrid's gaps of these glasses can miss those of real films by about 2 eV either way. Silica's is 9.9 eV against a measured 8.9 (Afanas'ev and Stesmans, 2000).", "The quick quench leaves defects in some films, such as molecules of water, or silicon with under four anions."], "this_stack": {"electron_barrier_ev": 3.427, "hole_barrier_ev": 1.406, "r2scan_gap_at_one_k_point_ev": 1.052}, "mean_of_all_stacks": {"electron_barrier_ev": 3.3, "hole_barrier_ev": 1.53, "percent_with_a_gap": 100.0}, "partly_crystallised": false, "strongest_bragg_peak_of_the_cations": 0.136, "closest_pair_across_without_hydrogen": {"atoms": "Te–O", "angstrom": 3.07}, "hydrogens_on_no_anion": 0, "oxygens_with_two_or_more_hydrogens": 0, "quench_ps": 15.0, "structure_from_learned_potential": {"lattice_angstrom": [[12.271, 0.0, 0.0], [-6.135, 10.627, 0.0], [0.0, 0.0, 25.496]], "sites_fractional": [["Mo", 0.178, 0.7112, 0.07], ["Te", 0.8453, 0.3766, 0.9983], ["Te", 0.8466, 0.3788, 0.1384], ["Mo", 0.3461, 0.0455, 0.0711], ["Te", 0.0137, 0.7125, 0.9984], ["Te", 0.0107, 0.7089, 0.1404], ["Mo", 0.1789, 0.2111, 0.0697], ["Te", 0.8466, 0.8781, 0.9993], ["Te", 0.8449, 0.8773, 0.1396], ["Mo", 0.3446, 0.5441, 0.0685], ["Te", 0.0124, 0.209, 0.9988], ["Te", 0.0119, 0.2124, 0.1394], ["Mo", 0.5107, 0.878, 0.0697], ["Te", 0.1798, 0.5468, 0.9982], ["Te", 0.1781, 0.5435, 0.1391], ["Mo", 0.5125, 0.3784, 0.0686], ["Te", 0.1805, 0.044, 0.0003], ["Te", 0.1784, 0.0449, 0.1412], ["Mo", 0.6787, 0.7115, 0.0684], ["Te", 0.3443, 0.3767, 0.9981], ["Te", 0.3473, 0.3791, 0.1385], ["Mo", 0.845, 0.0445, 0.0695], ["Te", 0.5112, 0.712, 0.9986], ["Te", 0.5113, 0.7094, 0.1385], ["Mo", 0.6785, 0.2105, 0.0694], ["Te", 0.3441, 0.8781, 0.0003], ["Te", 0.343, 0.8764, 0.1407], ["Mo", 0.8457, 0.5456, 0.0681], ["Te", 0.5113, 0.21, 0.9999], ["Te", 0.5142, 0.2134, 0.1405], ["Mo", 0.0127, 0.877, 0.0701], ["Te", 0.6781, 0.5447, 0.9974], ["Te", 0.6785, 0.5456, 0.1376], ["Mo", 0.0133, 0.3779, 0.0683], ["Te", 0.6774, 0.0431, 0.9988], ["Te", 0.6792, 0.0451, 0.1396], ["O", 0.2284, 0.641, 0.439], ["O", 0.2549, 0.0789, 0.4149], ["O", 0.0693, 0.1057, 0.4473], ["Sr", 0.2137, 0.015, 0.5321], ["O", 0.364, 0.7643, 0.8958], ["Sr", 0.2392, 0.3068, 0.5775], ["O", 0.8465, 0.3255, 0.6008], ["O", 0.6235, 0.1126, 0.6383], ["O", 0.4934, 0.0501, 0.2755], ["O", 0.5643, 0.927, 0.3426], ["O", 0.1975, 0.3211, 0.2557], ["O", 0.4933, 0.4935, 0.3523], ["Be", 0.8684, 0.8558, 0.738], ["Be", 0.3565, 0.2038, 0.4506], ["Sr", 0.2877, 0.3039, 0.3372], ["O", 0.4361, 0.1711, 0.4908], ["O", 0.7572, 0.8747, 0.5777], ["O", 0.9376, 0.7433, 0.2927], ["O", 0.4703, 0.4686, 0.8486], ["Be", 0.765, 0.9799, 0.5387], ["Sr", 0.8003, 0.8778, 0.8581], ["O", 0.6206, 0.1643, 0.5426], ["O", 0.4446, 0.0524, 0.3743], ["O", 0.352, 0.1232, 0.813], ["Be", 0.0965, 0.2821, 0.7001], ["Be", 0.8454, 0.4193, 0.736], ["Be", 0.8045, 0.061, 0.4415], ["Sr", 0.1292, 0.0877, 0.7927], ["Be", 0.37, 0.1307, 0.3736], ["O", 0.0468, 0.7712, 0.5311], ["O", 0.9889, 0.6253, 0.6105], ["Sr", 0.5768, 0.2783, 0.2916], ["Sr", 0.6257, 0.2415, 0.4237], ["O", 0.6347, 0.5718, 0.6646], ["Be", 0.7223, 0.5764, 0.416], ["O", 0.9944, 0.8728, 0.7597], ["O", 0.9428, 0.4215, 0.274], ["Sr", 0.4908, 0.8554, 0.2543], ["O", 0.1702, 0.6646, 0.3397], ["Be", 0.1009, 0.7242, 0.6419], ["Be", 0.6796, 0.0826, 0.519], ["O", 0.9632, 0.7001, 0.8591], ["Be", 0.4446, 0.0631, 0.5203], ["O", 0.7687, 0.3011, 0.6992], ["O", 0.7115, 0.5768, 0.5668], ["Be", 0.4202, 0.5684, 0.5702], ["O", 0.2218, 0.883, 0.8648], ["O", 0.9732, 0.2789, 0.6728], ["Be", 0.5434, 0.4333, 0.3942], ["O", 0.529, 0.704, 0.8574], ["O", 0.3638, 0.8066, 0.7196], ["O", 0.7562, 0.4647, 0.8501], ["O", 0.2823, 0.5218, 0.5601], ["O", 0.6508, 0.1526, 0.8135], ["Sr", 0.3311, 0.9851, 0.6712], ["Be", 0.4347, 0.4316, 0.7911], ["O", 0.2287, 0.7304, 0.6337], ["Sr", 0.8815, 0.2237, 0.3251], ["Be", 0.1769, 0.1287, 0.6786], ["Sr", 0.8398, 0.1618, 0.7539], ["Be", 0.2272, 0.7575, 0.2932], ["Be", 0.6151, 0.2147, 0.6792], ["Be", 0.2734, 0.7867, 0.8626], ["O", 0.2983, 0.275, 0.4854], ["O", 0.9462, 0.4156, 0.7713], ["O", 0.8092, 0.7195, 0.404], ["Be", 0.0121, 0.8617, 0.7], ["O", 0.5992, 0.5219, 0.4493], ["O", 0.6801, 0.1939, 0.3416], ["O", 0.0217, 0.6542, 0.439], ["O", 0.0759, 0.3859, 0.8769], ["Be", 0.255, 0.6997, 0.6904], ["O", 0.4296, 0.9601, 0.7975], ["Sr", 0.6746, 0.7468, 0.4768], ["Sr", 0.2892, 0.5458, 0.8429], ["Be", 0.1908, 0.5751, 0.3804], ["O", 0.8533, 0.0653, 0.3887], ["Sr", 0.5205, 0.9263, 0.4349], ["Be", 0.2653, 0.4359, 0.7256], ["Be", 0.5001, 0.8036, 0.8809], ["Sr", 0.3647, 0.7905, 0.5581], ["Sr", 0.6903, 0.5709, 0.7635], ["O", 0.0468, 0.4341, 0.3788], ["O", 0.1344, 0.3487, 0.4543], ["O", 0.532, 0.7418, 0.411], ["O", 0.5287, 0.7056, 0.3096], ["O", 0.2756, 0.7187, 0.246], ["Be", 0.5375, 0.1494, 0.5974], ["Sr", 0.5596, 0.8359, 0.7724], ["O", 0.4514, 0.2813, 0.3992], ["O", 0.5644, 0.2738, 0.6314], ["Sr", 0.112, 0.4931, 0.6172], ["Be", 0.9795, 0.08, 0.4934], ["Sr", 0.7742, 0.4718, 0.6354], ["Sr", 0.1729, 0.505, 0.2756], ["O", 0.0429, 0.1766, 0.5363], ["O", 0.233, 0.3749, 0.6701], ["O", 0.8426, 0.5382, 0.726], ["O", 0.9347, 0.1049, 0.8268], ["O", 0.3365, 0.1349, 0.3116], ["Sr", 0.8904, 0.77, 0.5902], ["Be", 0.8166, 0.6064, 0.8637], ["Be", 0.8627, 0.2959, 0.6574], ["O", 0.3994, 0.0417, 0.5818], ["Be", 0.5361, 0.0961, 0.775], ["Be", 0.1626, 0.2435, 0.4694], ["O", 0.1458, 0.5731, 0.7106], ["O", 0.7361, 0.1305, 0.4614], ["Be", 0.4416, 0.5873, 0.3458], ["O", 0.6151, 0.9281, 0.5204], ["O", 0.3892, 0.502, 0.7555], ["O", 0.5117, 0.1538, 0.7269], ["O", 0.7, 0.4687, 0.3781], ["Sr", 0.6651, 0.7836, 0.6664], ["Be", 0.0296, 0.6439, 0.5521], ["Be", 0.5709, 0.0375, 0.8519], ["O", 0.7411, 0.8046, 0.7625], ["O", 0.0402, 0.8747, 0.4437], ["Be", 0.5583, 0.0554, 0.3329], ["Be", 0.6016, 0.8363, 0.5696], ["Be", 0.3493, 0.008, 0.8404], ["Be", 0.4031, 0.1903, 0.7566], ["Be", 0.3686, 0.0216, 0.3035], ["O", 0.5473, 0.8651, 0.6207], ["Be", 0.0735, 0.8335, 0.8694], ["O", 0.4652, 0.4737, 0.588], ["O", 0.0993, 0.8213, 0.6782], ["O", 0.0078, 0.9705, 0.3674], ["O", 0.0752, 0.2321, 0.3617], ["Be", 0.6074, 0.5554, 0.6052], ["Be", 0.7309, 0.1859, 0.5886], ["Sr", 0.9488, 0.3133, 0.5096], ["O", 0.895, 0.8632, 0.676], ["Sr", 0.2346, 0.8475, 0.4033], ["O", 0.0377, 0.941, 0.8766], ["O", 0.2879, 0.1471, 0.7145], ["Be", 0.0915, 0.3435, 0.3971], ["O", 0.5177, 0.6957, 0.5493], ["Be", 0.3345, 0.8268, 0.7747], ["Be", 0.0751, 0.454, 0.7451], ["Sr", 0.1073, 0.9653, 0.2866], ["Sr", 0.0373, 0.678, 0.7713], ["O", 0.8393, 0.9902, 0.4862], ["O", 0.1679, 0.0954, 0.6198], ["O", 0.6065, 0.9366, 0.8628], ["Sr", 0.6995, 0.6445, 0.3118], ["Sr", 0.9397, 0.0752, 0.626], ["Be", 0.6159, 0.9851, 0.6543], ["O", 0.7168, 0.653, 0.8628], ["O", 0.3655, 0.9313, 0.4909], ["O", 0.1366, 0.3727, 0.7553], ["O", 0.4828, 0.3467, 0.7672], ["Be", 0.1093, 0.0154, 0.4183], ["Be", 0.103, 0.6053, 0.4663], ["O", 0.2429, 0.7173, 0.8089], ["Be", 0.5532, 0.7991, 0.3553], ["O", 0.7924, 0.1116, 0.5629], ["O", 0.7229, 0.4869, 0.2607], ["O", 0.2455, 0.8899, 0.3042], ["Sr", 0.5346, 0.305, 0.8589], ["Sr", 0.545, 0.3828, 0.5237], ["O", 0.6897, 0.984, 0.703], ["Sr", 0.9365, 0.5542, 0.3503], ["Be", 0.5732, 0.607, 0.8617], ["Sr", 0.3469, 0.5388, 0.4574], ["Sr", 0.4387, 0.3635, 0.6754], ["Be", 0.0221, 0.7567, 0.4717], ["O", 0.4727, 0.0639, 0.8864], ["Be", 0.9917, 0.0947, 0.386], ["O", 0.0692, 0.1419, 0.7067], ["O", 0.0607, 0.5532, 0.5237], ["Be", 0.935, 0.8439, 0.4009], ["Sr", 0.8635, 0.3539, 0.858], ["O", 0.2966, 0.5296, 0.3596], ["H", 0.9324, 0.6961, 0.2616], ["H", 0.2167, 0.3034, 0.2214], ["H", 0.8889, 0.4247, 0.2475], ["H", 0.7519, 0.5071, 0.2252], ["H", 0.0815, 0.3619, 0.9123], ["H", 0.0867, 0.9983, 0.9042], ["H", 0.9831, 0.1808, 0.8473], ["H", 0.4396, 0.0087, 0.9162]]}, "structure_after_r2scan": {"lattice_angstrom": [[12.271, 0.0, 0.0], [-6.135, 10.627, 0.0], [0.0, 0.0, 25.496]], "sites_fractional": [["Mo", 0.165, 0.7268, 0.0727], ["Te", 0.8299, 0.3921, 0.0009], ["Te", 0.8294, 0.3923, 0.141], ["Mo", 0.3295, 0.0582, 0.0734], ["Te", 0.9974, 0.7267, 0.0018], ["Te", 0.9952, 0.7242, 0.1424], ["Mo", 0.1623, 0.2254, 0.073], ["Te", 0.8306, 0.8923, 0.0003], ["Te", 0.8272, 0.891, 0.1423], ["Mo", 0.3253, 0.5571, 0.0707], ["Te", 0.9958, 0.2239, 0.0022], ["Te", 0.9935, 0.2249, 0.1424], ["Mo", 0.4931, 0.8937, 0.0717], ["Te", 0.1618, 0.5609, 0.0001], ["Te", 0.162, 0.5587, 0.1426], ["Mo", 0.4958, 0.395, 0.0716], ["Te", 0.1643, 0.0596, 0.0033], ["Te", 0.1617, 0.0581, 0.1437], ["Mo", 0.6643, 0.7254, 0.0703], ["Te", 0.3267, 0.3906, 0.0008], ["Te", 0.3291, 0.3939, 0.1425], ["Mo", 0.8277, 0.0569, 0.0713], ["Te", 0.4947, 0.7264, 0.0011], ["Te", 0.495, 0.7229, 0.1391], ["Mo", 0.6631, 0.2259, 0.0715], ["Te", 0.3274, 0.8922, 0.0015], ["Te", 0.3284, 0.8919, 0.1453], ["Mo", 0.8276, 0.5586, 0.0711], ["Te", 0.4947, 0.2261, 0.0024], ["Te", 0.4974, 0.2284, 0.1425], ["Mo", 0.995, 0.8921, 0.0724], ["Te", 0.6619, 0.5582, 0.9995], ["Te", 0.6621, 0.5607, 0.1417], ["Mo", 0.9969, 0.3929, 0.0714], ["Te", 0.6614, 0.0588, 0.0006], ["Te", 0.6631, 0.0597, 0.1417], ["O", 0.2362, 0.6465, 0.4392], ["O", 0.2741, 0.0982, 0.405], ["O", 0.0977, 0.1078, 0.4641], ["Sr", 0.1951, 0.9908, 0.535], ["O", 0.3452, 0.7458, 0.9014], ["Sr", 0.2405, 0.2853, 0.5563], ["O", 0.8299, 0.3147, 0.6006], ["O", 0.6115, 0.1007, 0.637], ["O", 0.5241, 0.0631, 0.2718], ["O", 0.6008, 0.9446, 0.34], ["O", 0.1614, 0.2814, 0.2729], ["O", 0.5279, 0.5143, 0.3599], ["Be", 0.8564, 0.8432, 0.7354], ["Be", 0.3638, 0.218, 0.4479], ["Sr", 0.3269, 0.3288, 0.346], ["O", 0.3909, 0.1703, 0.5028], ["O", 0.7535, 0.8677, 0.5723], ["O", 0.9705, 0.7791, 0.2975], ["O", 0.4435, 0.444, 0.8473], ["Be", 0.7615, 0.977, 0.5346], ["Sr", 0.826, 0.8455, 0.8508], ["O", 0.5993, 0.1548, 0.5393], ["O", 0.4799, 0.0703, 0.3705], ["O", 0.3392, 0.1091, 0.8116], ["Be", 0.0888, 0.2728, 0.6965], ["Be", 0.8312, 0.4023, 0.7389], ["Be", 0.8145, 0.0737, 0.4405], ["Sr", 0.1248, 0.0863, 0.7896], ["Be", 0.4077, 0.1522, 0.3726], ["O", 0.0333, 0.7561, 0.5275], ["O", 0.9844, 0.618, 0.6104], ["Sr", 0.6121, 0.2932, 0.2818], ["Sr", 0.674, 0.2623, 0.4116], ["O", 0.6183, 0.5562, 0.6635], ["Be", 0.7618, 0.5871, 0.4165], ["O", 0.9805, 0.8653, 0.7619], ["O", 0.987, 0.4409, 0.2647], ["Sr", 0.5187, 0.868, 0.2529], ["O", 0.2002, 0.6809, 0.3375], ["Be", 0.094, 0.7074, 0.6453], ["Be", 0.6647, 0.0731, 0.5169], ["O", 0.9403, 0.7032, 0.8603], ["Be", 0.4351, 0.0685, 0.5201], ["O", 0.7581, 0.2885, 0.6997], ["O", 0.7138, 0.5681, 0.5698], ["Be", 0.42, 0.5534, 0.5677], ["O", 0.2105, 0.8674, 0.8655], ["O", 0.9646, 0.2731, 0.6722], ["Be", 0.5789, 0.4466, 0.3978], ["O", 0.5051, 0.6826, 0.8566], ["O", 0.3618, 0.7833, 0.7226], ["O", 0.7554, 0.445, 0.8636], ["O", 0.282, 0.5047, 0.5588], ["O", 0.6388, 0.1291, 0.8127], ["Sr", 0.322, 0.9665, 0.6734], ["Be", 0.4174, 0.4099, 0.7889], ["O", 0.2262, 0.722, 0.6352], ["Sr", 0.9294, 0.2444, 0.315], ["Be", 0.1645, 0.1138, 0.6752], ["Sr", 0.8382, 0.1509, 0.7516], ["Be", 0.2556, 0.7777, 0.2916], ["Be", 0.6046, 0.2027, 0.6792], ["Be", 0.2598, 0.7693, 0.8652], ["O", 0.3178, 0.3185, 0.4568], ["O", 0.935, 0.3996, 0.7728], ["O", 0.8344, 0.7324, 0.4061], ["Be", 0.0033, 0.8461, 0.7027], ["O", 0.6435, 0.5271, 0.4523], ["O", 0.7219, 0.2122, 0.3307], ["O", 0.0241, 0.6482, 0.4343], ["O", 0.068, 0.378, 0.8795], ["Be", 0.2485, 0.685, 0.6918], ["O", 0.4114, 0.9433, 0.797], ["Sr", 0.6837, 0.7428, 0.4745], ["Sr", 0.2737, 0.5272, 0.8375], ["Be", 0.2158, 0.5891, 0.3795], ["O", 0.8838, 0.1068, 0.3901], ["Sr", 0.5229, 0.924, 0.4303], ["Be", 0.2565, 0.4237, 0.7228], ["Be", 0.4807, 0.7832, 0.8835], ["Sr", 0.3634, 0.797, 0.5562], ["Sr", 0.6654, 0.5579, 0.7577], ["O", 0.0711, 0.4419, 0.3709], ["O", 0.1212, 0.3515, 0.462], ["O", 0.5473, 0.7404, 0.4035], ["O", 0.557, 0.7177, 0.3063], ["O", 0.3024, 0.7363, 0.2435], ["Be", 0.522, 0.1358, 0.5984], ["Sr", 0.5655, 0.8401, 0.7766], ["O", 0.4907, 0.2909, 0.4045], ["O", 0.5546, 0.2622, 0.6319], ["Sr", 0.1184, 0.4811, 0.6156], ["Be", 0.9892, 0.0914, 0.5], ["Sr", 0.7695, 0.4655, 0.6392], ["Sr", 0.2147, 0.5244, 0.2775], ["O", 0.0203, 0.1742, 0.5479], ["O", 0.2226, 0.3648, 0.6671], ["O", 0.8248, 0.5208, 0.7319], ["O", 0.9174, 0.0775, 0.8243], ["O", 0.3827, 0.1643, 0.3098], ["Sr", 0.8866, 0.7632, 0.5887], ["Be", 0.798, 0.5855, 0.8653], ["Be", 0.8528, 0.2876, 0.6568], ["O", 0.3863, 0.0233, 0.5832], ["Be", 0.5222, 0.0777, 0.7751], ["Be", 0.1727, 0.2574, 0.4447], ["O", 0.1316, 0.5611, 0.7106], ["O", 0.7288, 0.1258, 0.4602], ["Be", 0.4789, 0.6158, 0.3569], ["O", 0.6095, 0.9168, 0.5149], ["O", 0.3805, 0.4853, 0.7524], ["O", 0.5012, 0.1379, 0.727], ["O", 0.7355, 0.484, 0.3747], ["Sr", 0.6525, 0.7703, 0.6632], ["Be", 0.0214, 0.6328, 0.5514], ["Be", 0.5593, 0.0239, 0.8551], ["O", 0.7283, 0.788, 0.7598], ["O", 0.0707, 0.8812, 0.4407], ["Be", 0.5978, 0.0729, 0.3272], ["Be", 0.5971, 0.8249, 0.5646], ["Be", 0.3365, 0.9932, 0.8386], ["Be", 0.3922, 0.176, 0.7546], ["Be", 0.4052, 0.0412, 0.3041], ["O", 0.5433, 0.8569, 0.616], ["Be", 0.067, 0.8283, 0.8702], ["O", 0.4643, 0.4558, 0.5816], ["O", 0.0897, 0.7988, 0.6858], ["O", 0.0203, 0.9887, 0.3744], ["O", 0.1215, 0.2439, 0.3825], ["Be", 0.6007, 0.5398, 0.6035], ["Be", 0.7158, 0.1762, 0.5886], ["Sr", 0.9377, 0.3042, 0.515], ["O", 0.8864, 0.8445, 0.6755], ["Sr", 0.2452, 0.8557, 0.4022], ["O", 0.0493, 0.9468, 0.8787], ["O", 0.2757, 0.131, 0.712], ["Be", 0.0996, 0.3555, 0.4032], ["O", 0.5153, 0.6827, 0.5454], ["Be", 0.3245, 0.8063, 0.7761], ["Be", 0.0622, 0.439, 0.7437], ["Sr", 0.1489, 0.0073, 0.2976], ["Sr", 0.023, 0.661, 0.7741], ["O", 0.8488, 0.0017, 0.4837], ["O", 0.1533, 0.0765, 0.617], ["O", 0.5839, 0.9184, 0.8686], ["Sr", 0.7264, 0.658, 0.3134], ["Sr", 0.9246, 0.0641, 0.6265], ["Be", 0.6118, 0.9758, 0.6505], ["O", 0.6894, 0.6197, 0.858], ["O", 0.3715, 0.9424, 0.4863], ["O", 0.1287, 0.3615, 0.7539], ["O", 0.4712, 0.3305, 0.7648], ["Be", 0.1314, 0.0294, 0.4225], ["Be", 0.1052, 0.6022, 0.4647], ["O", 0.2303, 0.7003, 0.8113], ["Be", 0.5847, 0.8145, 0.3502], ["O", 0.7711, 0.1002, 0.5616], ["O", 0.7663, 0.511, 0.2596], ["O", 0.2763, 0.9112, 0.3041], ["Sr", 0.5263, 0.2946, 0.8566], ["Sr", 0.5699, 0.3747, 0.5218], ["O", 0.6902, 0.9757, 0.6982], ["Sr", 0.9615, 0.5654, 0.3407], ["Be", 0.5482, 0.5844, 0.8591], ["Sr", 0.3484, 0.5387, 0.4617], ["Sr", 0.421, 0.3465, 0.6703], ["Be", 0.0244, 0.7508, 0.4673], ["O", 0.462, 0.0565, 0.8859], ["Be", 0.0065, 0.1058, 0.3893], ["O", 0.0595, 0.1318, 0.7045], ["O", 0.0583, 0.5477, 0.5219], ["Be", 0.9583, 0.856, 0.402], ["Sr", 0.8523, 0.3259, 0.8598], ["O", 0.3245, 0.5468, 0.3622], ["H", 0.9767, 0.7464, 0.2638], ["H", 0.1743, 0.272, 0.2364], ["H", 0.9333, 0.4457, 0.2384], ["H", 0.8111, 0.546, 0.2274], ["H", 0.0818, 0.3562, 0.9141], ["H", 0.1136, 0.0076, 0.9014], ["H", 0.9576, 0.1384, 0.8521], ["H", 0.4274, 0.0023, 0.9161]]}, "definitions": "The barrier for holes is the channel's valence edge less the insulator's, and that for electrons is the insulator's conduction edge less the channel's. By our own rule, the glass's valence edge passes over one filled level for every 20 anions, which in oxides usually puts it 0.2 to 0.7 eV under the highest, and with nitrogen can put it further. Its conduction edge passes over up to as many empty levels that are spread over fewer than ten atoms.", "run_times": ["r²SCAN and HSE06 on the channel in our DFT code, 2 runs (3 to 12 atoms): 17 to 235 s each on 16 vCPUs (AMD EPYC, Intel Xeon).", "melt, quench and vibrations of the glass with PET-MAD, 6 runs (126 atoms): 2,627 to 2,854 s each on 4 vCPUs (AMD EPYC).", "r²SCAN relaxation of the glass in our DFT code, 6 runs (126 atoms): 88 to 241 s each on 16 vCPUs (AMD EPYC).", "levels of the glass in our DFT code, once with HSE06 and twice with dielectric-dependent PBE0, 6 runs (126 atoms): 231 to 379 s each on 16 vCPUs (AMD EPYC).", "melt and quench of the film with PET-MAD, 16 runs (182 atoms): 2,975 to 3,681 s each on 4 vCPUs (AMD EPYC).", "relaxation of the sheet on the film with PET-MAD and D3, 16 runs (218 atoms): 754 to 1,053 s each on 4 vCPUs (AMD EPYC).", "r²SCAN+rVV10 relaxation of the stack in our DFT code, 16 runs (218 atoms): 121 to 629 s each on 16 vCPUs (AMD EPYC, Intel Xeon)."]}